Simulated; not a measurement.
{"property": "adsorption energy", "adsorbate": "EtOH", "adsorbate_name": "ethanol", "adsorbate_formula": "C2H6O", "surface": "bare bixbyite Y₂O₃(111)", "series": ["Adsorption of water and the alcohols, ROH, on bare bixbyite Y₂O₃(111), changing the group R", "Adsorption of ethyl compounds, EtX, on bare bixbyite Y₂O₃(111), changing the head group X", "Adsorption of EtOH on bare oxides, changing the oxide", "Adsorption of EtOH on bixbyite Y₂O₃(111), changing how the surface is ended"], "definition": "The energy of the slab with one adsorbate, less those of the relaxed clean slab and the free adsorbate, so that a negative one means binding. It has no zero-point, thermal or spin–orbit term.", "method": "Plane-wave PAW DFT, with a dipole correction and Gaussian smearing of 0.01 eV, extrapolated to none. r²SCAN+rVV10 relaxed the slabs at a cutoff of 570 eV with the Γ point. rev-vdW-DF2, RPBE-D3, HSE06-D3 and ωB97M-V are self-consistent single points on those structures, at 510 eV (570 for ωB97M-V). D3 is the dftd3 library's, with zero damping for RPBE and Becke–Johnson damping for HSE06. The free adsorbate is in a box, at Γ, relaxed from a conformer that the learned potential OrbMol chose. The DFT code's cutoffs are the middle of a smooth edge, and its single points have its search for lower electronic states. The slab's runs have no spin, and that with the adsorbate was tested for a magnetic state.", "slab": "The slab was cut from the bulk crystal, with 3 trilayers, of which the lowest is held. Its back is bare and relaxed. Its cell has 72 O and 48 Y, and one adsorbate on one side, which is 0.52 per nm².", "search": "The learned potential PET-MAD with D3 proposed poses from 80 starts and 48 further moves, and a second search proposed other sites for a product. DFT took a few steps in 12 trials, and went on to relax 7. The search was for the whole molecule, and didn't look for its reactions, whose products may lie much lower. Starts were put in contact, so a barrier may lie between the gas and a structure here.", "known_errors": "Against 25 measured energies of small molecules on bare MgO, TiO₂ and ZnO, r²SCAN+rVV10 passed our check. It missed them by 0.12 eV on average (20% of their mean), always binding too strongly, and changes between like cases by 0.08 eV (23%). The other methods' errors in the energies were 9% in rev-vdW-DF2, 17% in RPBE-D3, 24% in HSE06-D3 and 19% in ωB97M-V. In 76 adsorptions of molecules on silicon and, less often, its oxide and nitride, mostly weak ones, the mean differences from our values corrected to CCSD(T) were 8% (0.05 eV) for r²SCAN+rVV10, 10% for rev-vdW-DF2, 12% for ωB97M-V, 15% for RPBE-D3 and 17% for HSE06-D3. In 70 random cases, two searches that were at least as thorough as this one differed by over 0.05 eV in five (by up to 1.2 eV, or about 50%), and in a sixth only one of them found a minimum with the molecule whole. So a lower structure is missed in a few per cent or more. In 25 cases, 1.3 to 2 times the area moved the energy by 0.02 eV on average (1%), and 0.19 at most. In 27 cases on nine crystalline faces, a slab half as thick again moved it by 0.01 eV on average (1%) and 0.08 at most, but on rutile TiO₂(110) the thickness moved it by up to 0.3 eV (12%).", "adsorption_energy_eV": {"r²SCAN+rVV10": -1.32, "rev-vdW-DF2": -1.2, "RPBE-D3": -1.1, "HSE06-D3": -1.34, "ωB97M-V": -1.31}, "agreement": "The 5 functionals agree on the sign. They span 0.24 eV, or 18% of r²SCAN+rVV10's value.", "lower_product_from_another_start": {"about": "So in r²SCAN+rVV10 the whole adsorbate is at best metastable. The barrier to this wasn't calculated and may be high, and other products may lie lower.", "binding": "It is split into C2H5O (bonded to the surface's Y) and H (bonded to the surface's O). Within the adsorbate 1 O–H bond opened.", "energy_from_the_same_zero_eV": {"r²SCAN+rVV10": -2.58, "rev-vdW-DF2": -2.34, "RPBE-D3": -2.19, "HSE06-D3": -2.56, "ωB97M-V": -2.73}}, "log10_of_the_desorption_rate_per_s": {"about": "Only an estimate, which takes the binding energy for the barrier. Its prefactor of 1e16 per second is assumed, and could be off by two or three powers of ten. Each 0.1 eV of error in the energy is about another, and r²SCAN+rVV10 mostly binds too strongly, so the true rate is probably higher, and may lie outside the range. A reaction may come first.", "150 °C": {"r²SCAN+rVV10": 0, "range_over_the_functionals": [0, 3]}, "300 °C": {"r²SCAN+rVV10": 4, "range_over_the_functionals": [4, 6]}}, "in_r²SCAN+rVV10": {"geometry": {"about": "A bond here is a distance within 0.4 Å of the sum of two covalent radii, or 0.3 Å with H.", "binding": "Its O is bonded to 1 Y of the surface; 1 of its H is bonded to 1 Y of the surface. It donates 1 hydrogen bond.", "bonds_to_the_surface": {"adsorbate O (which had bonds to 1 C and 1 H) to surface Y (which had bonds to 5 O)": {"ang": [2.44], "bond_index_ICOBI": [0.27]}, "adsorbate H (which had bonds to 1 O) to surface Y (which had bonds to 5 O)": {"ang": [2.36], "bond_index_ICOBI": [0.03]}}, "hydrogen_bonds_ang": [{"adsorbate O–H···O": 1.53}], "height_of_its_lowest_O_over_the_outermost_O_ang": 1.13, "its_most_changed_bonds_free_and_adsorbed_ang": {"O–H": [[0.96, 1.046]]}, "angles_free_and_adsorbed_deg": {"at its bonded O": [[108.3], [110.0]]}, "largest_move_in_the_slab_but_for_H_ang": {"O": 0.09}, "shortest_distance_to_its_periodic_images_ang": 11.94}, "parts_of_the_energy_eV": {"straining_the_slab": 0.15, "straining_the_adsorbate": 0.17, "joining_the_two_in_those_shapes": -1.64}, "rVV10's_term_within_the_whole_eV": -0.21, "bader_charges_e": {"net_on_the_adsorbate's_atoms": -0.07, "at_its_closest_bonds_before_and_after": {"adsorbate O (which had bonds to 1 C and 1 H)": [-1.11, -1.25], "adsorbate H (which had bonds to 1 O)": [0.56, 0.62], "surface Y (which had bonds to 5 O)": [2.18, 2.21]}}, "dipole_of_the_free_adsorbate_debye": 1.54, "shift_of_the_vacuum_level_on_adsorption_eV": -0.16, "other_relaxed_structures": [{"binding": "Its O is bonded to 1 Y of the surface.", "closest_bonds": ["adsorbate O (which had bonds to 1 C and 1 H) to surface Y (which had bonds to 5 O), 2.52 Å"], "energy_from_the_same_zero_eV": -1.05}], "structure": {"about": "In Å, from the slab's nearest atom, with z along the outward normal.", "cell_ang": [[14.966, 0.0, 0.0], [-7.483, 12.961, 0.0], [0.0, 0.0, 29.0]], "adsorbate": ["C 2.15 0.44 2.77", "C 1.66 1.83 2.43", "O 1.17 1.92 1.09", "H 2.95 0.13 2.09", "H 1.34 -0.29 2.68", "H 2.53 0.40 3.79", "H 0.87 2.14 3.12", "H 2.47 2.56 2.52", "H 0.51 1.14 0.90"], "nearest_atoms_of_the_slab": ["O 0.00 0.00 0.00", "Y 1.94 0.82 -0.95", "O 3.87 -0.14 -0.39", "Y -1.62 1.01 -1.14", "O 0.37 2.13 -1.89", "O -2.01 3.07 -0.54", "Y -0.27 4.17 -1.29", "O 3.45 2.30 -1.73", "Y 0.04 -2.08 -0.82", "O 1.71 -1.04 -2.12"]}}, "orbital_levels_from_the_vacuum_eV": {"about": "A thin slab's edges differ from a thick crystal's, and may be those of either face. An empty level within 1.2 eV of the vacuum is left out.", "r²SCAN+rVV10": {"clean_slab_over_the_whole_zone": {"highest_filled": -5.7, "lowest_empty": -2.19}, "free_adsorbate": {"highest_filled": -6.51}, "with_the_adsorbate_on_the_mesh": {"highest_filled": -5.55, "lowest_empty": -2.01, "shares_of_those_on_the_adsorbate": [0.0, 0.01]}}, "HSE06": {"clean_slab_over_the_whole_zone": {"highest_filled": -6.37, "lowest_empty": -1.99}, "free_adsorbate": {"highest_filled": -7.46}, "with_the_adsorbate_on_the_mesh": {"highest_filled": -6.21, "lowest_empty": -1.81, "shares_of_those_on_the_adsorbate": [0.0, 0.02]}}}, "runs_below": "They are those on the slab with its adsorbate, and any that ran out of memory. The references' had like inputs, and are left out with their warnings. The first steps were stopped after six on purpose, which the DFT code can call a failure.", "run_times": ["search for poses with the learned potential PET-MAD-S 1.6.0 and D3 (129 atoms): 1,892 s on 16 vCPUs (AMD EPYC).", "r²SCAN+rVV10 first steps from several poses in the DFT code, 4 runs (129 atoms): 351 to 845 s each on 8 vCPUs (AMD EPYC).", "r²SCAN+rVV10 relaxation, 7 runs (129 atoms): 510 to 878 s each on 8 vCPUs (AMD EPYC).", "relaxations with a learned potential, and not DFT (129 atoms): 31 s on one shared H100.", "r²SCAN+rVV10 single point, 3 runs (129 atoms): 155 to 290 s each on 16 vCPUs (AMD EPYC).", "rev-vdW-DF2 and RPBE single points, 2 runs (129 atoms): 66 to 93 s each on 8 vCPUs (AMD EPYC).", "HSE06 single point, 2 runs (129 atoms): 19 to 22 s each on one H200.", "ωB97M-V single point (129 atoms): 70 s on one H100.", "ωB97M-V single point (129 atoms): 39 s on one H200."]}